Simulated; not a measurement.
{"formula": "CdCr2O4", "space_group": "Fd-3m", "property": "the optical frequencies, with the atoms that move in each", "method": {"name": "lattice dynamics at Γ, starting from the crystal as relaxed in vdW-DF2", "program": "VASP 6.6.1", "run_in": "vdW-DF2", "as_run": ["VASP calculated the vibrations at Γ from displacements in vdW-DF2, for the relaxed crystal, in its magnetic order and averaged over that order's domains."], "in_general": "The harmonic frequencies at the zone centre of the primitive cell are calculated in the ground state's own method and magnetic order, for a metal or an insulator. They leave out the longitudinal shift, anharmonicity and the rest of the zone, so they can't show that a crystal is stable. Against 15 or more crystals' measurements, r²SCAN's and HSE06's highest frequency was typically 2 or 3% off, more if soft. Our DFT code gives the force constants, or VASP the forces on displaced atoms, from which our own scripts take them. The scripts impose the crystal's symmetry and the acoustic sum rule, and find the modes."}, "notes": ["VASP calculated the vibrations at Γ from displacements in vdW-DF2, for the relaxed crystal, in its magnetic order and averaged over that order's domains."], "structure": {"origin_choice": 2, "cell": {"a": 8.829}, "sites": [["Cd", "8a", 0.125, 0.125, 0.125], ["Cr", "16d", 0.5, 0.5, 0.5], ["O", "32e", 0.2689, 0.2689, 0.2689]], "relaxed_in": "vdW-DF2", "starting_structure": "a measured one from the Crystallography Open Database"}, "values": {"lowest_optical_vibration_at_Γ_in_cm⁻¹": 124, "highest_vibration_at_Γ_without_the_longitudinal_shift_in_cm⁻¹": 628}, "notes_on_the_results": {"notes": ["Optical vibrations at Γ in cm⁻¹, each with the element that has the largest share of its kinetic energy: 124 (×3, 97% Cd), 137 (×3, 51% Cd), 189 (×3, 78% Cr), 264 (×2, 100% Cr), 321 (×3, 83% Cr), 358 (×3, 100% O), 367 (×3, 78% O), 396 (×2, 100% O), 408 (98% Cr), 408 (×3, 67% O), 416 (×2, 100% O), 440 (×3, 98% O), 537 (×3, 99% O), 539 (×3, 85% O), 603 (98% O), 628 (100% O). In a polar crystal these are the transverse frequencies.", "Each element's frequency in cm⁻¹, if one of its atoms moved in every primitive cell, all in step, with the other atoms held, as a root mean square over sites and directions: Cd 148, Cr 295 and O 441. The root mean square of all the frequencies at Γ, with the three acoustic ones as zero, is 373 cm⁻¹."]}, "run_times": {"this_calculation": ["VASP, vdW-DF2 forces in one displaced cell for Γ phonons, 11 runs (28 atoms, 64 k-points, spin-polarised): 19 to 58 min each on 16 vCPUs, summing to 5.4 h."]}}